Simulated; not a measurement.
{"formula": "Rh3Te2", "space_group": "P2_1/m", "property": "optical response and colour of a metal", "method": {"name": "r²SCAN", "program": "dft", "known_error": "In our tests on 21 metals, its reflectance near 633 nm missed the measured one by 4 percentage points in the median, but by 19 to 28 in copper, TiN and AuAl₂, and in an earlier test by 38 in VN."}, "notes": ["The spectrum is that of independent particles, without local fields or spin–orbit coupling. The free electrons' damping isn't calculated, but taken as 0.1 eV. The transitions between bands are smeared by 0.1 eV, and their lifetimes, which would smooth peaks and dips, are left out.", "A reflectance is a flat surface's at normal incidence, and the colour is that of its mirror reflection in daylight. They and ε are means over polarisations. The film is free-standing and has that mean ε, and the sunlight is AM1.5G. The sphere is far smaller than the wavelength, and a value for a range is a mean over photon energy.", "The lowest plasmon is taken as the first energy at which ε₁ rises through zero with an ε₂ under 2, or under 5 if that zero is sharp. The strongest peak of energy loss can lie far higher. Over 8 eV ε₁ often grazes zero, so the plasmon can be many eV wide, and another zero could have counted. Its energy hasn't been tested against measurement."], "structure": {"cell": {"a": 6.401, "b": 3.951, "c": 7.974, "beta": 95.45}, "sites": [["Rh", "2e", 0.0026, 0.25, 0.1264], ["Rh", "2e", 0.345, 0.25, 0.9005], ["Rh", "2e", 0.9959, 0.25, 0.627], ["Te", "2e", 0.7322, 0.25, 0.8602], ["Te", "2e", 0.7341, 0.25, 0.3561]], "relaxed_in": "r²SCAN", "starting_structure": "a calculated one from the Alexandria database"}, "values": {"unscreened_plasma_energy_of_free_electrons_eV": 2.56, "least_unscreened_plasma_energy_over_polarisations_eV": 1.53, "polarisation_of_plasmon_and_onset": "in the direction in which the crystal conducts best", "lowest_plasmon_eV": 20.89, "interband_onset_eV": null, "reflectance_percent": {"450 nm": 54, "550 nm": 57, "633 nm": 59, "650 nm": 59}, "permittivity_at_633_nm": {"ε1": -1.5, "ε2": 26}, "interband_ε2": {"0.5 eV": 41, "0.75 eV": 36, "1 eV": 27, "1.25 eV": 32, "1.5 eV": 32, "2 eV": 25, "3 eV": 11, "5 eV": 5.2}, "plasmonic_quality_−ε1/ε2_at_633_nm": 0.06, "colour_CIELAB": {"L*": 80, "a*": 1, "b*": 3, "C*": 3}, "sunlight_absorbed_by_an_opaque_piece_percent": 43, "daylight_through_a_10_nm_film_percent": 21, "width_of_hyperbolic_range_eV": 0.0, "absorption_of_a_small_sphere_in_water_um2_per_um3": {"400 to 700 nm": 17, "700 to 1350 nm": 3.9}, "mean_interband_ε2_from_800_to_2500_nm": 33}, "ground_state": {"method": "r²SCAN", "program": "dft", "energy_above_hull_meV_per_atom": 9, "magnetic_order": "none"}, "notes_on_the_results": {"notes": ["The free electrons' plasma energy is 2.56 eV (3.0 along b, 2.8 at 41° from c and 1.5 at 47° from a). The plasmon is given for light polarised in the direction in which the crystal conducts best. That polarisation's ε₁ first rises through zero at 0.51 eV, but with an ε₂ of 39 that is too damped to count as a plasmon. The lowest zero that is sharp, or has little loss, is the plasmon at 20.89 eV.", "Up to 8 eV, the mean ε₂ of the transitions between bands has a local peak of 33 at 1.4 eV. For light polarised in the direction in which the crystal conducts best, the ε₂ of the transitions between bands is already over 1 at 0.3 eV, the lowest energy that is looked at, so no onset is given. A clear window, in which it stays under 1 just above the plasmon, is looked for only where the plasmon lies under 5 eV.", "At 633 nm, depending on the polarisation, the reflectance runs from 57 to 61%, a contrast of 4 points.", "The absorption of a small sphere of it in water has no strong, clear peak between 0.5 and 5 eV, but rises to 66 μm² per μm³ by 5 eV. The sphere's plasmon needs ε₁ near −3.5 and a small ε₂.", "From 3.22 eV to 5.05 eV, ε₁ is negative for one polarisation and positive for another, and that is the widest of several such stretches. But to count as hyperbolic it has to be larger in size than ε₂ in both, and no such range is 0.05 eV wide. Within that stretch it comes nearest at 4.38 eV, where ε is −2.0 + 6.1i along b and 2.3 + 6.8i along a."]}, "run_times": {"this_property": ["r²SCAN single point with independent-particle optics (10 atoms, 280 k-points, 140-point k-mesh for the optics, 172 bands, k·p interpolation between the k-points): 2.5 min on 4 vCPUs (AMD EPYC)."]}}